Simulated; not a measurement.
{"formula": "Cu3NbTeSe3", "space_group": "R3m", "property": "second-order optical susceptibility", "method": {"name": "r²SCAN perturbation theory to third order, for the electrons at low frequency with the ions held", "program": "The DFT code, with our own scripts for the figures over directions", "known_error": "In our tests on CdTe, ZnGeP₂, GaAs and ZnO, whose gaps in r²SCAN are under 1.5 eV, the largest entries were 1.2, 1.2, 1.35 and 3.2 times those measured with infrared light (ZnO's by Zu et al., arXiv:2304.14532), and a smaller entry was far rougher."}, "notes": ["The response has local fields but no excitons, and keeps r²SCAN's own gap, which is about 1.4 eV on its k-mesh, though a mesh can miss the band edges.", "d is half of χ⁽²⁾, in Voigt's notation with x along a and z along c. Symmetry, and Kleinman's at low frequency, gives the entries that aren't listed, and all change sign in the inverted crystal.", "A powder's d is Kurtz and Perry's root mean square over orientations, which ignores phase matching. The largest d is a size, without its sign.", "Miller's ratio is the powder's d over the cube of the mean linear susceptibility.", "Copper's filled 3d levels lie too high in r²SCAN, which often makes the gap far too narrow, so the electrons' response may be several times too large.", "The values leave out spin–orbit coupling.", "The remaining notes are on the crystal's structure and ground state.", "r²SCAN puts Cu's and Ag's filled d levels too high, so such a compound's gap is typically 0.6 to 1.1 eV too narrow, and can close."], "values": {"powder_d_pm_per_V": 14.2, "largest_d_with_pump_and_harmonic_polarised_alike_pm_per_V": 21.6, "light_polarised_for_that_d": "along c", "d_pm_per_V": {"d33": 21.6, "d31": -13.6, "d22": -5.38}, "refractive_indices_for_light_polarised": {"across c": 2.714, "along c": 2.763}, "miller_ratio_pm_per_V": 0.053}, "structure": {"cell": {"a": 8.19, "c": 9.767}, "sites": [["Cu", "9b", 0.165, 0.835, 0], ["Nb", "3a", 0, 0, 0.1674], ["Te", "3a", 0, 0, 0.4388], ["Se", "9b", 0.1711, 0.8289, 0.7498]], "relaxed_in": "r²SCAN", "starting_structure": "a calculated one from the Open Quantum Materials Database"}, "ground_state": {"method": "r²SCAN", "program": "dft", "energy_above_hull_meV_per_atom": 0, "magnetic_order": "none"}, "run_times": {"this_property": ["r²SCAN DFPT Raman tensors and χ⁽²⁾ with their ground state (8 atoms, 4×4×4 k-mesh, 7×7×7 k-mesh for the density and further k-points of its own for the field's response): 2.4 min on 16 vCPUs (AMD EPYC)."]}}